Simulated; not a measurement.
{"formula": "Ni2Te3Se", "space_group": "C2/m", "property": "band gap", "method": {"name": "HSE06, without phonons or spin–orbit coupling, but for the values that name the coupling", "program": "dft", "known_error": "In our tests HSE06 closed several narrow gaps, of up to 0.3 eV, and an optical one of 0.75 eV. A zero can also be false where the real crystal has a lower symmetry."}, "notes": ["The calculation keeps the crystal's symmetry, so it could miss a gap that needs orbitals or charges to order, or atoms to pair."], "structure": {"cell": {"a": 12.313, "b": 3.779, "c": 12.366, "beta": 116.05}, "sites": [["Ni", "4i", 0.1198, 0, 0.3705], ["Ni", "4i", 0.3767, 0, 0.1285], ["Te", "4i", 0.1104, 0, 0.7282], ["Te", "4i", 0.1439, 0, 0.0184], ["Te", "4i", 0.3521, 0, 0.4784], ["Se", "4i", 0.4051, 0, 0.7639]], "relaxed_in": "r²SCAN+rVV10", "starting_structure": "a calculated one from the Alexandria database"}, "values": {"band_gap_eV": 0.0, "band_gap_with_spin_orbit_eV": 0.0}, "ground_state": {"method": "r²SCAN+rVV10", "program": "dft", "energy_above_hull_meV_per_atom": 11, "band_gap_eV": 0.0, "band_gap_with_spin_orbit_eV": 0.0, "magnetic_order": "none"}, "notes_on_the_results": {"notes": ["When HSE06 is made self-consistent with spin–orbit coupling, there is still no gap."]}, "run_times": {"this_property": ["HSE06 single point with band energies (12 atoms, 100 k-points, bands at 10 k-points): 62 s on 16 vCPUs (AMD EPYC).", "HSE06 single point (12 atoms, 100 k-points): 40 s on 16 vCPUs (AMD EPYC).", "r²SCAN+SOC single point with band energies (12 atoms, 135 k-points, with a search for the band edges over many further k-points): 38 s on 16 vCPUs (Intel Xeon).", "HSE06+SOC single point with band energies (12 atoms, 100 k-points, bands at 3 k-points): 8.6 min on 16 vCPUs (AMD EPYC).", "r²SCAN single point (12 atoms, 36 k-points): 15 s on 4 vCPUs (Intel Xeon).", "r²SCAN single point (12 atoms, 432 k-points): 26 s on 16 vCPUs (Intel Xeon).", "r²SCAN single point with band energies (12 atoms, 225 k-points, bands at 262 k-points): 38 s on 16 vCPUs (Intel Xeon).", "Together these used 3.2 vCPU-hours."]}}